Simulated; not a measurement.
{"material": "amorphous SiO₂/largely crystalline HfO₂ with an oxide layer of 75% Sr and 25% Mo", "family": "dipole layers between amorphous silica and largely crystalline hafnia", "design": {"dopant": "Sr", "codopant": "Mo", "share": 25}, "added_cations_1e14_per_cm2": {"Mo": 1.81, "Sr": 5.44}, "method": "Learned potentials made this structure. NEP89 quenched the two films, and PET-MAD relaxed them, and then, with every mass set to 25 u, melted the middle of the stack at 5000 K, held it at 3200 K for 4.5 ps, cooled it to 1400 K in 9 ps and then to 100 K, and relaxed it. r²SCAN at 500 eV (PAW, Γ point, dipole correction) then relaxed it for up to 12 steps, towards 0.12 eV/Å. Atoms tagged 0 stayed where the potentials put them, and those tagged 2 moved as one body. The undoped stacks' and crystalline oxides' values were calculated beforehand in the DFT code, with the same PAW files. A threshold shift is the vacuum step of a blank, which is the same stack with a layer of HfO₂, less this stack's.", "check_against_measurements": "This method missed its check: for six elements, differences between mean shifts were 0.32 V off, where 0.25 was allowed and predicting no change gives 0.44. That supports a large change's direction, and not its size. The other quantities are unchecked. No measured shift was compared for Mo. Measured with Sr alone, in other stacks: the most negative of five caps of unknown dose (Kirsch et al., Applied Physics Letters, 2008), whose shifts were 0.25 to 0.6 V in size (Sivasubramani et al., VLSI Symposium 2007).", "limits": "There is no silicon channel, gate metal or fixed charge, and the layer was put at the interface by hand. The potentials have no explicit long-range electrostatics. PET-MAD's energies favour large dipoles more than r²SCAN's do, so it probably exaggerates differences between layers. The slab's free faces can set its gap. The melt's height is fixed by an assumed volume for each oxide, which the added thickness mostly repeats.", "note": "This is one small glass. Its step scatters from glass to glass by 0.6 to 1.2 V, depending on the layer, so only the mean of many is a prediction. A state's shares are as the DFT code divides it among the atoms, and another division would give other shares.", "zero_of_the_shifts": "The blank only adds HfO₂ to HfO₂, which should shift nothing, yet its vacuum step lies 0.26 ± 0.05 V from that of the stack with no layer, for an unknown cause. So the zero of these shifts is unsure by about that much, and those from the blank were mostly more negative than the measured ones.", "threshold_shift_of_all_cells_V": {"mean": -0.851, "standard_error": 0.081, "cells": 127, "mean_from_the_stack_with_no_layer": -0.588}, "r2SCAN": {"vacuum_step_hafnia_less_silica_eV": 0.79, "slab_gap_eV": 2.138, "highest_filled_state_shares": {"O": 0.95, "Si": 0.0, "Hf": 0.05, "Sr": 0.0, "Mo": 0.0}, "lowest_empty_state_shares": {"O": 0.38, "Si": 0.0, "Hf": 0.02, "Sr": 0.02, "Mo": 0.58}, "threshold_shift_V": -2.079, "largest_force_left_eV_per_angstrom": 0.119, "dopants": {"Mo": {"effective_coordination_number": 4.08, "oxygen_bond_angstrom": 1.796, "share_of_its_oxygens_on_Si": 0.11, "share_of_its_oxygens_on_Hf": 0.56}, "Sr": {"effective_coordination_number": 5.04, "oxygen_bond_angstrom": 2.484, "share_of_its_oxygens_on_Si": 0.36, "share_of_its_oxygens_on_Hf": 0.6}}, "Si_O_Si_bridges": 44, "oxygens_on_one_Si": 7, "O_O_bonds": 0}, "structure_from_the_learned_potentials": {"cell_angstrom": [10.5, 10.5, 29.0], "elements": "O O O Si O Si Si Si Si O O O Si O O Si O O Si O Si O O Si O Si O Si O Si O O O O O Si O O Si O Si O O O O O O Si O O O O O O O Si O Si Si Si Si O Si O O O O O Si O O O O Hf O Hf Hf O O O O O O O O O Hf Hf O O O Hf O Hf O O O O Hf O Hf O O O Hf O Hf Hf O O O O Hf Hf Hf O Hf Hf O Hf O O O Hf Hf Hf O O O Hf O Hf O O O O O O O O Hf O O O Sr O Sr Sr Sr Sr O O O O O O O Mo O O Sr O Mo O", "tags": "10100111100101111100001100001000111111010101001000010001111010110101010022122122122221112121112222212211211121221221111211112212122111212111122211111111111111111111", "positions_angstrom": [[2.221, 5.221, 10.278], [8.64, 5.703, 7.324], [2.36, 9.86, 8.929], [5.654, 4.928, 6.514], [6.681, 10.021, 8.624], [6.266, 1.066, 8.865], [0.255, 3.47, 13.3], [1.362, 6.417, 11.01], [1.382, 4.67, 8.979], [6.353, 4.644, 7.961], [8.553, 8.902, 7.206], [1.303, 2.84, 12.125], [1.719, 0.686, 8.305], [7.582, 1.796, 9.545], [8.533, 8.378, 12.526], [8.602, 0.819, 10.364], [7.323, 6.954, 14.249], [9.862, 1.381, 11.173], [2.967, 1.622, 5.736], [2.766, 3.223, 5.425], [8.082, 9.222, 8.703], [2.188, 3.916, 7.794], [7.881, 8.168, 9.93], [0.981, 1.627, 11.126], [8.873, 7.211, 5.177], [7.969, 4.474, 8.171], [9.904, 9.843, 5.165], [2.728, 4.519, 6.379], [10.245, 6.102, 10.852], [0.227, 0.651, 5.706], [0.451, 7.987, 6.547], [4.494, 1.259, 5.243], [9.511, 4.004, 12.191], [9.217, 10.239, 9.32], [8.244, 4.609, 9.785], [2.731, 8.321, 9.169], [1.477, 1.658, 9.585], [5.977, 8.511, 11.74], [8.563, 2.838, 5.783], [1.719, 0.308, 11.773], [8.208, 5.837, 5.753], [5.11, 1.164, 10.043], [2.876, 1.287, 7.33], [4.152, 1.043, 12.522], [8.455, 3.114, 7.397], [5.592, 3.574, 5.649], [1.604, 6.838, 12.499], [9.53, 8.482, 5.993], [0.432, 0.506, 7.322], [6.58, 5.996, 5.706], [1.726, 0.815, 5.044], [1.529, 7.826, 10.158], [4.114, 5.325, 6.64], [0.811, 6.047, 8.333], [7.326, 1.817, 5.368], [7.489, 8.832, 11.406], [3.495, 8.99, 12.285], [2.982, 10.424, 12.777], [4.482, 7.915, 11.544], [1.43, 6.865, 7.081], [5.203, 1.716, 11.546], [1.761, 5.754, 5.93], [9.621, 4.614, 10.682], [0.137, 3.842, 9.629], [8.563, 4.352, 5.098], [4.421, 6.486, 12.211], [5.712, 1.647, 7.482], [4.123, 8.047, 9.942], [5.797, 2.002, 5.911], [7.592, 10.491, 11.351], [2.737, 7.598, 7.711], [9.898, 2.016, 5.402], [8.188, 3.036, 22.143], [9.662, 10.035, 23.527], [10.092, 8.655, 14.706], [9.664, 3.035, 23.527], [1.825, 8.285, 22.424], [6.839, 8.191, 20.284], [0.458, 4.783, 23.895], [2.938, 6.535, 22.14], [9.365, 3.303, 18.106], [5.659, 6.537, 21.946], [8.517, 1.286, 23.956], [3.266, 4.785, 23.954], [8.186, 6.538, 22.144], [6.638, 3.279, 18.319], [5.42, 2.979, 19.81], [2.746, 8.131, 18.541], [0.457, 8.286, 23.898], [4.282, 4.799, 20.19], [5.658, 10.035, 21.946], [5.551, 9.995, 19.816], [2.784, 0.999, 16.42], [0.108, 6.51, 19.827], [0.411, 3.034, 21.939], [5.706, 1.285, 23.903], [2.94, 3.035, 22.139], [8.517, 8.287, 23.956], [4.412, 3.034, 23.53], [4.214, 9.657, 17.714], [7.075, 1.286, 22.431], [3.264, 1.286, 23.953], [4.261, 8.331, 19.923], [1.702, 10.043, 18.36], [7.077, 4.786, 22.43], [7.757, 10.13, 14.571], [5.396, 6.543, 19.838], [0.155, 10.051, 19.733], [0.409, 10.034, 21.94], [2.633, 8.29, 16.165], [0.409, 6.536, 21.941], [8.518, 4.788, 23.955], [8.163, 8.316, 18.546], [7.073, 8.286, 22.433], [1.827, 4.783, 22.424], [9.61, 1.26, 19.875], [2.853, 4.79, 18.778], [2.71, 1.469, 18.504], [6.798, 4.881, 20.306], [4.409, 10.035, 23.53], [1.578, 8.173, 20.212], [7.94, 4.911, 16.396], [1.548, 4.784, 20.307], [8.024, 4.767, 18.628], [1.826, 1.286, 22.423], [9.662, 6.536, 23.527], [9.551, 8.315, 20.071], [5.706, 4.784, 23.9], [3.939, 3.135, 18.31], [4.41, 6.534, 23.53], [5.661, 3.034, 21.945], [6.625, 6.256, 16.109], [9.502, 4.771, 20.144], [7.869, 8.069, 16.383], [3.264, 8.285, 23.952], [6.64, 6.531, 18.19], [0.457, 1.286, 23.895], [6.7, 1.275, 20.302], [1.46, 6.395, 18.231], [9.506, 9.799, 17.984], [0.076, 3.023, 19.793], [2.937, 10.035, 22.14], [8.186, 10.036, 22.143], [5.705, 8.285, 23.905], [7.97, 1.305, 18.087], [2.318, 10.265, 14.218], [10.351, 4.558, 16.304], [6.27, 5.17, 12.907], [0.359, 0.414, 15.696], [0.352, 8.812, 12.348], [3.971, 6.443, 18.248], [0.966, 4.653, 14.123], [9.237, 6.491, 18.28], [6.764, 9.783, 18.296], [5.155, 5.508, 15.095], [5.972, 2.959, 11.982], [1.45, 3.153, 18.195], [8.312, 8.522, 14.653], [10.25, 2.372, 14.363], [1.603, 1.398, 20.23], [2.952, 6.22, 14.305], [4.911, 9.732, 14.995], [3.566, 9.843, 16.035], [4.282, 1.099, 19.685]]}, "structure_after_r2SCAN": {"cell_angstrom": [10.5, 10.5, 29.0], "elements": "O O O Si O Si Si Si Si O O O Si O O Si O O Si O Si O O Si O Si O Si O Si O O O O O Si O O Si O Si O O O O O O Si O O O O O O O Si O Si Si Si Si O Si O O O O O Si O O O O Hf O Hf Hf O O O O O O O O O Hf Hf O O O Hf O Hf O O O O Hf O Hf O O O Hf O Hf Hf O O O O Hf Hf Hf O Hf Hf O Hf O O O Hf Hf Hf O O O Hf O Hf O O O O O O O O Hf O O O Sr O Sr Sr Sr Sr O O O O O O O Mo O O Sr O Mo O", "tags": "10100111100101111100001100001000111111010101001000010001111010110101010022122122122221112121112222212211211121221221111211112212122111212111122211111111111111111111", "positions_angstrom": [[2.202, 5.198, 10.278], [8.64, 5.703, 7.324], [2.345, 9.852, 8.914], [5.654, 4.928, 6.514], [6.681, 10.021, 8.624], [6.229, 1.047, 8.875], [0.192, 3.38, 13.261], [1.351, 6.404, 11.012], [1.37, 4.664, 8.976], [6.353, 4.644, 7.961], [8.553, 8.902, 7.206], [1.281, 2.789, 12.1], [1.719, 0.686, 8.305], [7.528, 1.792, 9.554], [8.505, 8.275, 12.47], [8.568, 0.817, 10.354], [7.21, 6.82, 14.089], [9.823, 1.416, 11.122], [2.967, 1.622, 5.736], [2.766, 3.223, 5.425], [8.082, 9.222, 8.703], [2.188, 3.916, 7.794], [7.872, 8.143, 9.892], [0.943, 1.593, 11.092], [8.873, 7.211, 5.177], [7.969, 4.474, 8.171], [9.904, 9.843, 5.165], [2.728, 4.519, 6.379], [10.24, 6.08, 10.826], [0.227, 0.651, 5.706], [0.451, 7.987, 6.547], [4.494, 1.259, 5.243], [9.487, 3.958, 12.144], [9.202, 10.256, 9.297], [8.229, 4.61, 9.776], [2.73, 8.319, 9.169], [1.468, 1.67, 9.561], [5.956, 8.5, 11.699], [8.563, 2.838, 5.783], [1.627, 0.229, 11.671], [8.208, 5.837, 5.753], [5.042, 1.091, 10.021], [2.876, 1.287, 7.33], [3.998, 1.018, 12.497], [8.455, 3.114, 7.397], [5.592, 3.574, 5.649], [1.565, 6.793, 12.51], [9.53, 8.482, 5.993], [0.432, 0.506, 7.322], [6.58, 5.996, 5.706], [1.726, 0.815, 5.044], [1.55, 7.807, 10.166], [4.114, 5.325, 6.64], [0.811, 6.047, 8.333], [7.326, 1.817, 5.368], [7.476, 8.79, 11.374], [3.456, 8.969, 12.178], [2.867, 10.351, 12.709], [4.47, 7.896, 11.487], [1.43, 6.865, 7.081], [5.085, 1.635, 11.53], [1.761, 5.754, 5.93], [9.613, 4.598, 10.662], [0.109, 3.837, 9.584], [8.563, 4.352, 5.098], [4.365, 6.454, 12.106], [5.712, 1.647, 7.482], [4.151, 8.052, 9.875], [5.797, 2.002, 5.911], [7.607, 10.442, 11.334], [2.737, 7.598, 7.711], [9.898, 2.016, 5.402], [7.932, 2.819, 21.944], [9.405, 9.818, 23.328], [9.866, 8.63, 14.734], [9.407, 2.818, 23.328], [1.568, 8.068, 22.225], [6.581, 7.97, 20.088], [0.201, 4.566, 23.696], [2.681, 6.318, 21.94], [9.132, 3.088, 17.912], [5.402, 6.32, 21.747], [8.26, 1.07, 23.757], [3.009, 4.568, 23.755], [7.93, 6.322, 21.944], [6.398, 3.079, 18.115], [5.19, 2.772, 19.615], [2.503, 7.913, 18.336], [0.2, 8.069, 23.699], [4.031, 4.596, 19.998], [5.401, 9.819, 21.747], [5.301, 9.785, 19.635], [2.615, 0.835, 16.238], [-0.137, 6.3, 19.641], [0.155, 2.818, 21.74], [5.449, 1.068, 23.704], [2.683, 2.819, 21.94], [8.261, 8.071, 23.757], [4.155, 2.817, 23.33], [4.006, 9.451, 17.55], [6.818, 1.07, 22.232], [3.008, 1.069, 23.754], [4.006, 8.112, 19.716], [1.456, 9.847, 18.115], [6.82, 4.569, 22.23], [7.445, 9.977, 14.403], [5.148, 6.33, 19.647], [-0.078, 9.846, 19.541], [0.152, 9.817, 21.741], [2.414, 8.098, 15.973], [0.153, 6.319, 21.742], [8.262, 4.571, 23.756], [7.923, 8.117, 18.404], [6.816, 8.07, 22.234], [1.57, 4.567, 22.225], [9.367, 1.048, 19.679], [2.619, 4.575, 18.594], [2.487, 1.267, 18.327], [6.544, 4.664, 20.104], [4.152, 9.818, 23.331], [1.329, 7.961, 19.984], [7.787, 4.724, 16.192], [1.292, 4.571, 20.1], [7.786, 4.546, 18.448], [1.569, 1.069, 22.224], [9.406, 6.319, 23.328], [9.308, 8.116, 19.904], [5.45, 4.568, 23.701], [3.708, 2.927, 18.121], [4.153, 6.317, 23.331], [5.404, 2.818, 21.746], [6.485, 6.066, 15.94], [9.25, 4.558, 19.951], [7.604, 7.924, 16.256], [3.008, 8.068, 23.753], [6.406, 6.304, 18.0], [0.2, 1.069, 23.696], [6.45, 1.072, 20.09], [1.209, 6.166, 18.012], [9.269, 9.6, 17.806], [-0.166, 2.807, 19.604], [2.68, 9.819, 21.941], [7.929, 9.82, 21.944], [5.448, 8.068, 23.706], [7.716, 1.101, 17.897], [2.082, 10.096, 14.074], [10.215, 4.485, 16.255], [6.178, 5.065, 12.756], [0.161, 0.327, 15.734], [0.322, 8.753, 12.512], [3.725, 6.231, 18.034], [0.872, 4.563, 14.098], [8.996, 6.296, 18.099], [6.526, 9.578, 18.121], [5.052, 5.308, 14.896], [5.918, 2.836, 11.943], [1.215, 2.927, 17.991], [8.1, 8.413, 14.564], [10.153, 2.252, 14.257], [1.355, 1.172, 20.024], [2.875, 6.053, 14.296], [4.663, 9.582, 14.813], [3.344, 9.661, 15.893], [4.039, 0.89, 19.503]]}, "run_times": ["melt and quench of 2 cells with the learned potential PET-MAD, 64 runs (164 atoms): 2,013 to 4,847 s each on 4 vCPUs (AMD EPYC, Intel Xeon).", "r²SCAN relaxation, 128 runs (164 atoms): 104 to 1,006 s each on 16 vCPUs (AMD EPYC, Intel Xeon).", "HSE06 single point, 4 runs (164 atoms): 482 to 941 s each on 16 vCPUs (AMD EPYC, Intel Xeon)."]}